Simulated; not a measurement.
{"series": "Guests put into the same voids of amorphous W₃₆Si₁₄N₅₀, in which only the guest changes", "guest": "Be", "host": "amorphous W₃₆Si₁₄N₅₀", "what": "One extra Be atom, put in turn into each cell's roomiest void and the roomiest that lies 4.5 Å or more from that, and the lowest way that was found out of the place in which it comes to rest. That can be the site of a host atom, which it has pushed away. These are single hops, often uphill or with neighbours moving too, and not a path across the film.", "method": "Plane-wave PAW DFT in our DFT code, in neutral cells at the host's own lattice, with a Gaussian smearing of 0.1 eV and no vibrational terms. r²SCAN relaxed the atoms to about 0.025 eV/Å, and ran climbing-image elastic bands to 0.06, at the one k-point (¼, ¼, ¼) and without the program's default test that a top has only one unstable direction. Its energies are single points with a search for lower electronic states, on a shifted 2×2×2 mesh, with a smooth cutoff centred on 510 eV, and are extrapolated to no smearing. PBEsol and RPBE have the same structures, scaled to the host's volume in that functional, with no relaxation or search of their own, so a very low barrier can come out negative. They start from r²SCAN's state, or for a foreign guest from V to Ni afresh, with a moment on it.", "search": "The learned potential PET-MAD-S 1.6 let the guest fall, up to six times, to any lower state that it found within 2 Å or behind a barrier under 0.3 eV. It then pulled it in up to 16 directions until it rested in a well 2 Å or more away, and relaxed up to six of those paths. r²SCAN ran up to four of the lowest. From r²SCAN's start, another learned potential then made bands to up to 32 points around the guest, and r²SCAN ran up to three of the lowest. Where r²SCAN met a lower start, both searches proposed again from there, for up to six rounds in all. r²SCAN's lowest band from the last start that moves the guest 1.8 Å or more is given, with any that ends in a well preferred.", "definitions": "The solution energy is the cell's with the guest, less the host's and that of an atom of the guest's element. Where the host relaxed to a lower state once the guest was taken out, that state is the reference (host_settled_by_eV). The barrier is the path's top over its start, and the top over the element is the sum of those two. Any settling of the glass along the path counts in its top and end. Where the guest's resting place includes the chief moves of a still lower state, which the same cell reached once a guest was taken out in another run, that one is the reference (host_settled_in_another_run_by_eV). An element's reference is its crystal, relaxed in each functional: hexagonal close-packed Be. A rate is (kT/h) exp(−barrier/kT), with that prefactor assumed, for a guest that is already at the start. It ignores the hop back, and so is no rate of diffusion. Neighbours lie within 0.45 Å of the sum of the two covalent radii. Charges and volumes are Bader's, and are null where the program warned of unstable basins at or beside the guest, and for Be, whose charges proved erratic. Moments are Hirshfeld's, and in a host that is otherwise no magnet a small one on the cell alone may be an artefact. atoms_near lists those within 3.6 Å of the guest, by their x, y and z from it in Å. band is at the one k-point, and gives each image's distance of the guest from its start in Å, and its energy in eV. Of the other bands, an unfinished one was usually stopped as too high, so its top is no saddle, and one to no well ends under 0.05 eV below its top. band's_warnings are the program's own codes. estimated_change_at_a_relaxed_volume_eV comes from the pressures and the bulk modulus, and isn't included in any value.", "lab_check": "This missed its check. It rests on three loose measurements of Cu's activation energy, with a mark of 25% on average. The last probably includes the energy of solution, and our mean top over the element is 58% under it. We found no value that we could use for amorphous Ta–N, Ta–Si–N, Ti–Si–N, W–N or a carbide. In 32 scored cases in metallic glasses the same barrier was on average 53% off, and too low in all. So these single hops' barriers and rates shouldn't be taken for those of long-range diffusion. No solution energy was checked.", "known_errors": "Sites differ, so in nitrides and carbides a case's mean solution energy has a standard error of about 0.24 eV (34% of its typical size), and its mean barrier one of 0.23 eV (18%). In other hosts those are 0.16 eV (26%) and 0.18 eV (16%). A missed path leaves a barrier too high, and a missed site leaves a solution energy too high and usually its barrier too low. A settling of the glass that no run exposed counts as binding, and leaves a solution energy too low. The later rounds of the search lowered the first round's top by over 0.1 eV in 161 of 791 voids. In 5% of hops the motion across the top is chiefly the host's, so the barrier of the guest's own step may differ. In 15 cases, a search twice as hard from another seed moved 90 solution energies by a mean of 0.24 eV (31% of their mean size): 22 down and 14 up by over 0.1 eV, and at worst by 2.0. It moved 88 barriers by a mean of 0.29 eV (22% of their mean size): 22 down and 24 up by over 0.1 eV, and at worst by 2.5. It moved those 15 cases' mean barriers by a mean of 0.16 eV (12% of their mean size). Going from the one k-point to the mesh moved 1309 barriers of voids and vacancies by a mean of 0.05 eV (5% of their mean size), and a 3×3×3 mesh then moved 16 voids' barriers by a mean of 0.02 eV (1% of their mean size). VASP's r²SCAN, on the same structures, differed from 23 barriers by a mean of 0.005 eV (0.5% of their mean size). The test of a top's order left 13 voids' barriers unchanged, 12 of them in metallic glasses. Three more, in trial cells of nitrides, gave no comparison, as the repeat found a lower start. No larger cell was tried.", "the_host": {"cells": "3 periodic cells with no surface, chosen from four or five for a low energy and no strong Bragg peak, though so small a cell can be partly ordered or demixed. Learned potentials quenched them from the melt (NEP89, under 1 GPa, at about 100 K/ps; PET-MAD-S 1.6 at about 200 K/ps), with springs to keep hot anions from pairing. The learned PET-MAD-S 1.6 annealed each briefly and kept whichever of 410 or more local disturbances, swaps of unlike atoms among them, lowered it, and r²SCAN relaxed it to about zero stress. Such a glass can still settle further, and a deposited film can be more porous, less pure or crystalline.", "atoms_in_a_cell": {"N": 56, "Si": 16, "W": 40}, "in_r²SCAN_without_spin": {"density_g_cm3": 10.64, "one_cell's_rough_bulk_modulus_GPa": 210, "states_at_the_Fermi_level_per_eV_and_atom": 0.23}}, "over_the_voids": {"solution_energy_eV": {"count": 6, "mean": {"r²SCAN": -0.89, "PBEsol": -0.85, "RPBE": -0.67}, "r²SCAN's_range": [-0.58], "r²SCAN's_standard_error": 0.13, "methods'_agreement_beyond_0.05_eV": {"on_each_member's_sign": {"agree": 6, "disagree": 0}, "on_each_pair's_order": {"agree": 11, "disagree": 2, "too_close_to_tell": 2}}}, "barrier_eV": {"count": 6, "mean": {"r²SCAN": 0.77, "PBEsol": 0.73, "RPBE": 0.81}, "r²SCAN's_range": [0.5, 1.0], "r²SCAN's_standard_error": 0.07, "methods'_agreement_beyond_0.05_eV": {"on_each_member's_sign": {"agree": 6, "disagree": 0}, "on_each_pair's_order": {"agree": 7, "disagree": 5, "too_close_to_tell": 3}}}, "top_over_the_element_eV": {"count": 6, "mean": {"r²SCAN": -0.13, "PBEsol": -0.12, "RPBE": 0.15}, "r²SCAN's_range": [0.42], "r²SCAN's_standard_error": 0.14, "methods'_agreement_beyond_0.05_eV": {"on_each_member's_sign": {"agree": 2, "disagree": 2, "too_close_to_tell": 2}, "on_each_pair's_order": {"agree": 12, "disagree": 1, "too_close_to_tell": 2}}}}, "voids": [{"cell": 1, "solution_energy_eV": {"r²SCAN": -0.83, "PBEsol": -0.78, "RPBE": -0.67}, "barrier_eV": {"r²SCAN": 0.64, "PBEsol": 0.91, "RPBE": 0.85}, "top_over_the_element_eV": {"r²SCAN": -0.19, "PBEsol": 0.13, "RPBE": 0.18}, "end_over_start_eV": {"r²SCAN": 0.39, "PBEsol": 0.58, "RPBE": 0.57}, "log10_of_the_hop's_rate_per_s": {"100 °C": {"r²SCAN": 4.2, "PBEsol": 0.6, "RPBE": 1.3, "spread": 3.6}, "400 °C": {"r²SCAN": 8.3, "PBEsol": 6.4, "RPBE": 6.7, "spread": 1.9}}, "in_r²SCAN": {"start's_distance_from_the_void_Å": 2.4, "at_the_start": {"neighbours": {"N": {"count": 3, "shortest_Å": 1.62, "mean_Å": 1.69}, "Si": {"count": 1, "shortest_Å": 2.27, "mean_Å": 2.27}, "W": {"count": 3, "shortest_Å": 2.62, "mean_Å": 2.73}}, "charge_e": null, "moment_μB": 0.0, "atoms_near": "N -0.25 1.57 -0.32; N -0.02 -1.33 1.00; N 1.31 -0.49 -1.11; Si 1.31 -1.85 0.06; W 0.84 1.39 -2.06; W -1.85 0.98 -1.60; W -0.32 -1.09 -2.71; Si 3.07 -0.13 -0.73; N 2.93 -1.38 0.51; W 0.00 3.23 0.76; N -2.25 -0.96 -2.31; W -1.27 -2.51 1.86; N -2.04 2.73 1.07; N -2.84 -1.98 0.97"}, "host_atoms_displaced_over_1_Å_at_the_start": {}, "rise_in_the_cell's_pressure_on_insertion_GPa": 0.71, "estimated_change_at_a_relaxed_volume_eV": {"solution_energy": -0.01, "barrier": 0.0}, "at_the_top": {"neighbours": {"N": {"count": 2, "shortest_Å": 1.56, "mean_Å": 1.58}, "W": {"count": 1, "shortest_Å": 2.46, "mean_Å": 2.46}}, "charge_e": null, "moment_μB": 0.0, "cell's_moment_μB": 0.2, "atoms_near": "N 0.45 0.35 -1.45; N 0.41 1.09 1.11; N -1.93 1.21 -0.50; W 0.05 2.32 -0.81; N 0.02 -2.85 -0.30; W -1.23 2.47 1.41; W 0.70 -0.14 -3.20; W 2.01 2.53 1.29; W 0.62 1.31 3.18; N -0.38 -0.48 3.46; N -3.24 -1.06 1.05"}, "moving_most_across_the_top": "the guest", "at_the_end": {"neighbours": {"N": {"count": 3, "shortest_Å": 1.61, "mean_Å": 1.67}, "W": {"count": 2, "shortest_Å": 2.34, "mean_Å": 2.59}}, "charge_e": null, "moment_μB": 0.0, "cell's_moment_μB": 0.3}, "jump_Å": 2.22, "neighbours_left_behind": 6, "other_atoms_that_moved_over_1_Å": [], "band": [[0.0, 0.0], [0.6, 0.16], [1.2, 0.21], [1.7, 0.22], [1.8, 0.32], [2.0, 0.61], [2.1, 0.68], [2.2, 0.44], [2.2, 0.44]], "other_bands'_tops_eV": ["0.68", "1.29 (unfinished)", "1.30 (unfinished)", "1.31 (unfinished)", "1.41 (unfinished)"], "moved_with_spin": false, "rise_in_the_cell's_pressure_from_start_to_top_GPa": 0.03}}, {"cell": 1, "solution_energy_eV": {"r²SCAN": -0.87, "PBEsol": -0.51, "RPBE": -0.67}, "barrier_eV": {"r²SCAN": 0.84, "PBEsol": 0.64, "RPBE": 0.84}, "top_over_the_element_eV": {"r²SCAN": -0.02, "PBEsol": 0.13, "RPBE": 0.17}, "end_over_start_eV": {"r²SCAN": 0.11, "PBEsol": -0.36, "RPBE": 0.07}, "log10_of_the_hop's_rate_per_s": {"100 °C": {"r²SCAN": 1.5, "PBEsol": 4.3, "RPBE": 1.6, "spread": 2.8}, "400 °C": {"r²SCAN": 6.8, "PBEsol": 8.4, "RPBE": 6.9, "spread": 1.6}}, "in_r²SCAN": {"start's_distance_from_the_void_Å": 1.9, "at_the_start": {"neighbours": {"N": {"count": 3, "shortest_Å": 1.61, "mean_Å": 1.62}}, "charge_e": null, "moment_μB": 0.0, "atoms_near": "N 1.27 -0.80 -0.59; N 0.28 0.38 1.55; N -1.09 0.57 -1.06; Si -2.31 1.19 -0.02; Si 2.00 0.58 1.63; Si 2.33 0.39 -1.22; Si 1.03 -2.10 -1.60; Si -1.42 -0.44 -2.42; N -2.58 0.18 1.42; N 2.66 1.39 0.19; W -1.24 0.20 2.81; N -0.22 -1.74 -2.74; N -1.43 -3.00 0.31; N 2.80 -0.97 1.58; N -1.80 2.88 0.39"}, "host_atoms_displaced_over_1_Å_at_the_start": {"N": 1}, "rise_in_the_cell's_pressure_on_insertion_GPa": 1.62, "estimated_change_at_a_relaxed_volume_eV": {"solution_energy": -0.05, "barrier": 0.04}, "at_the_top": {"neighbours": {"N": {"count": 2, "shortest_Å": 1.52, "mean_Å": 1.54}, "Si": {"count": 1, "shortest_Å": 2.33, "mean_Å": 2.33}}, "charge_e": null, "moment_μB": 0.0, "atoms_near": "N -1.36 0.26 -0.63; N 1.04 -1.15 0.10; Si 2.29 -0.06 -0.45; N 0.65 2.52 -0.56; Si -1.66 -0.89 -1.89; Si -2.50 0.75 0.57; Si 0.81 -2.53 -0.88; N 2.50 0.87 1.02; N -0.43 -2.19 -2.08; N 0.44 -0.47 3.14; N -1.92 2.35 1.05; Si 2.05 0.00 2.50; W -1.16 2.90 -0.84; N -2.61 -0.36 1.93; N 0.46 2.40 2.62; W 1.83 2.91 1.05"}, "moving_most_across_the_top": "the guest", "at_the_end": {"neighbours": {"N": {"count": 2, "shortest_Å": 1.66, "mean_Å": 1.66}, "Si": {"count": 1, "shortest_Å": 2.22, "mean_Å": 2.22}, "W": {"count": 3, "shortest_Å": 2.56, "mean_Å": 2.81}}, "charge_e": null, "moment_μB": 0.0}, "jump_Å": 2.3, "neighbours_left_behind": 2, "other_atoms_that_moved_over_1_Å": ["N 1.1"], "band": [[0.0, 0.0], [0.1, 0.05], [0.1, 0.26], [0.2, 0.37], [0.3, 0.66], [0.8, 0.85], [1.4, 0.25], [1.8, 0.48], [2.3, -0.04], [2.3, 0.14]], "band's_warnings": ["neb_end_point"], "other_bands'_tops_eV": ["0.85", "0.85", "1.17 (unfinished)", "1.33 (unfinished)", "1.33 (unfinished)", "1.35 (unfinished)"], "moved_with_spin": false, "rise_in_the_cell's_pressure_from_start_to_top_GPa": -0.83}}, {"cell": 2, "solution_energy_eV": {"r²SCAN": -1.13, "PBEsol": -1.11, "RPBE": -0.81}, "barrier_eV": {"PBEsol": 0.66, "RPBE": 0.77}, "top_over_the_element_eV": {"r²SCAN": -0.24, "PBEsol": -0.45, "RPBE": -0.04}, "end_over_start_eV": {"r²SCAN": 0.36, "PBEsol": 0.23, "RPBE": 0.23}, "log10_of_the_hop's_rate_per_s": {"100 °C": {"r²SCAN": 1.0, "PBEsol": 3.9, "RPBE": 2.5, "spread": 2.9}, "400 °C": {"r²SCAN": 6.5, "PBEsol": 8.2, "RPBE": 7.4, "spread": 1.7}}, "host_settled_by_eV": {"r²SCAN": 0.08}, "in_r²SCAN": {"start's_distance_from_the_void_Å": 0.8, "at_the_start": {"neighbours": {"N": {"count": 2, "shortest_Å": 1.62, "mean_Å": 1.65}, "W": {"count": 1, "shortest_Å": 3.01, "mean_Å": 3.01}}, "charge_e": null, "moment_μB": 0.0, "atoms_near": "N -0.95 1.31 0.10; N 0.76 -0.55 -1.38; Si -0.12 2.65 -0.58; Si 1.01 -2.29 -1.18; N 1.60 2.30 -0.54; N -0.08 -2.87 0.04; W 1.79 1.89 1.51; Si -2.66 1.46 0.20; W -0.33 -2.37 1.97; W 2.18 1.06 -1.95; W 2.04 -0.75 2.35; N 3.04 0.23 1.07; N -1.82 -1.98 -1.82; N -2.33 -1.54 1.85; N -3.32 0.23 -0.78; W -2.18 -2.65 0.09; W 0.41 -0.05 -3.41; Si -2.67 -0.55 -2.15; N 0.25 -0.89 3.45; N -1.67 0.52 -3.12"}, "host_atoms_displaced_over_1_Å_at_the_start": {}, "rise_in_the_cell's_pressure_on_insertion_GPa": -0.19, "estimated_change_at_a_relaxed_volume_eV": {"solution_energy": 0.0, "barrier": 0.0}, "at_the_top": {"neighbours": {"N": {"count": 3, "shortest_Å": 1.71, "mean_Å": 1.83}, "W": {"count": 3, "shortest_Å": 2.73, "mean_Å": 2.78}}, "charge_e": null, "moment_μB": 0.0, "atoms_near": "N -0.32 0.81 -1.47; N 1.08 1.22 0.73; N 0.60 -1.49 1.16; N -2.38 0.38 -0.04; W 1.26 0.10 2.42; Si -2.04 0.69 -1.73; W 0.16 2.79 -0.20; W 2.56 0.99 -0.61; N -1.75 -2.44 -0.22; W 2.62 -1.61 0.40; Si -2.93 -1.23 0.37; Si 0.59 1.73 -2.65; W 0.24 -3.31 -0.05; W -2.35 2.42 0.86"}, "moving_most_across_the_top": "the guest", "at_the_end": {"neighbours": {"N": {"count": 3, "shortest_Å": 1.64, "mean_Å": 1.72}, "Si": {"count": 1, "shortest_Å": 2.36, "mean_Å": 2.36}, "W": {"count": 2, "shortest_Å": 2.43, "mean_Å": 2.58}}, "charge_e": null, "moment_μB": 0.0}, "jump_Å": 2.81, "neighbours_left_behind": 2, "other_atoms_that_moved_over_1_Å": [], "band": [[0.0, 0.0], [0.4, 0.35], [0.9, 0.54], [1.4, 0.6], [1.9, 0.66], [2.3, 0.8], [2.5, 0.51], [2.8, 0.29]], "other_bands'_tops_eV": ["0.80", "0.66 (to no well)", "0.95 (unfinished)", "0.99 (unfinished)", "1.30 (unfinished)"], "moved_with_spin": false, "rise_in_the_cell's_pressure_from_start_to_top_GPa": -0.02}}, {"cell": 2, "solution_energy_eV": {"r²SCAN": -0.58, "PBEsol": -0.73, "RPBE": -0.48}, "barrier_eV": {"r²SCAN": 0.5, "PBEsol": 0.52, "RPBE": 0.67}, "top_over_the_element_eV": {"r²SCAN": -0.08, "PBEsol": -0.2, "RPBE": 0.19}, "end_over_start_eV": {"r²SCAN": 0.33, "PBEsol": 0.37, "RPBE": 0.45}, "log10_of_the_hop's_rate_per_s": {"100 °C": {"r²SCAN": 6.2, "PBEsol": 5.8, "RPBE": 3.8, "spread": 2.4}, "400 °C": {"r²SCAN": 9.4, "PBEsol": 9.2, "RPBE": 8.1, "spread": 1.3}}, "in_r²SCAN": {"start's_distance_from_the_void_Å": 2.0, "at_the_start": {"neighbours": {"N": {"count": 3, "shortest_Å": 1.66, "mean_Å": 1.69}, "W": {"count": 4, "shortest_Å": 2.41, "mean_Å": 2.65}}, "charge_e": null, "moment_μB": 0.0, "atoms_near": "N -0.82 0.15 -1.44; N 1.15 0.56 1.07; N -1.01 -1.11 0.89; W -2.35 0.41 0.35; W 0.80 -1.25 2.06; Si 0.82 2.45 -0.36; W -0.47 1.66 2.13; W -1.03 -1.60 -2.23; N 1.09 -1.77 -2.14; W -1.13 2.21 -1.80; N -0.93 -2.95 -0.87; N 3.05 -0.14 -1.10; W -2.54 -2.27 0.21; W -1.72 -1.10 2.81; N -2.86 1.77 -1.07; N 0.34 3.37 1.11"}, "host_atoms_displaced_over_1_Å_at_the_start": {}, "rise_in_the_cell's_pressure_on_insertion_GPa": 0.58, "estimated_change_at_a_relaxed_volume_eV": {"solution_energy": 0.0, "barrier": 0.0}, "at_the_top": {"neighbours": {"N": {"count": 3, "shortest_Å": 1.64, "mean_Å": 1.8}, "W": {"count": 3, "shortest_Å": 2.6, "mean_Å": 2.69}}, "charge_e": null, "moment_μB": 0.0, "cell's_moment_μB": 0.4, "atoms_near": "N 0.13 -1.55 -0.53; N -1.65 0.31 0.07; N 2.00 0.02 0.50; N 0.65 0.98 -2.00; W -2.06 -1.44 -0.69; W 0.15 -0.89 -2.51; Si -0.29 2.30 1.46; W 2.08 -1.87 -0.03; N 0.18 0.85 2.69; W 2.27 1.74 1.29; W -2.08 2.37 -0.23; W 2.69 0.68 -1.63; N -1.98 -0.99 2.50; N -1.91 -2.80 0.68; Si -0.24 2.36 -2.56"}, "moving_most_across_the_top": "the guest", "at_the_end": {"neighbours": {"N": {"count": 3, "shortest_Å": 1.68, "mean_Å": 1.73}, "W": {"count": 3, "shortest_Å": 2.43, "mean_Å": 2.62}}, "charge_e": null, "moment_μB": 0.0, "cell's_moment_μB": 0.4}, "jump_Å": 2.15, "neighbours_left_behind": 5, "other_atoms_that_moved_over_1_Å": [], "band": [[0.0, 0.0], [0.5, 0.18], [1.0, 0.29], [1.4, 0.41], [1.9, 0.53], [2.1, 0.45], [2.1, 0.39]], "other_bands'_tops_eV": ["0.53", "0.53", "0.53", "0.62", "0.62"], "moved_with_spin": false, "rise_in_the_cell's_pressure_from_start_to_top_GPa": -0.56}}, {"cell": 3, "solution_energy_eV": {"PBEsol": -1.33, "RPBE": -0.94}, "barrier_eV": {"r²SCAN": 0.73, "PBEsol": 0.72, "RPBE": 0.7}, "top_over_the_element_eV": {"PBEsol": -0.61, "RPBE": -0.23}, "end_over_start_eV": {"r²SCAN": 0.43, "PBEsol": 0.38, "RPBE": 0.4}, "log10_of_the_hop's_rate_per_s": {"100 °C": {"r²SCAN": 3.1, "PBEsol": 3.2, "RPBE": 3.4, "spread": 0.3}, "400 °C": {"r²SCAN": 7.7, "PBEsol": 7.8, "RPBE": 7.9, "spread": 0.2}}, "host_settled_in_another_run_by_eV": {"r²SCAN": 0.28}, "in_r²SCAN": {"start's_distance_from_the_void_Å": 1.2, "at_the_start": {"neighbours": {"N": {"count": 3, "shortest_Å": 1.63, "mean_Å": 1.65}, "W": {"count": 3, "shortest_Å": 2.57, "mean_Å": 2.72}}, "charge_e": null, "moment_μB": 0.0, "atoms_near": "N -0.53 -0.80 1.31; N -0.65 -0.53 -1.42; N 0.42 1.60 -0.30; W -2.01 -1.60 0.15; W 0.23 1.38 -2.26; W 0.65 2.34 1.61; N -1.32 1.82 2.09; N -3.07 0.36 -0.05; W -0.27 0.30 3.10; N 0.37 -3.00 -0.84; N 2.62 1.66 1.31; W -2.33 0.01 -2.44; Si -2.73 1.69 1.09; W -0.93 -2.42 -2.29; N 3.31 -1.10 0.45"}, "host_atoms_displaced_over_1_Å_at_the_start": {}, "rise_in_the_cell's_pressure_on_insertion_GPa": -0.45, "estimated_change_at_a_relaxed_volume_eV": {"solution_energy": 0.0, "barrier": 0.0}, "at_the_top": {"neighbours": {"N": {"count": 2, "shortest_Å": 1.61, "mean_Å": 1.61}, "W": {"count": 3, "shortest_Å": 2.57, "mean_Å": 2.84}}, "charge_e": null, "moment_μB": 0.0, "atoms_near": "N -0.77 -0.17 1.40; N -0.77 0.19 -1.40; N 0.18 -2.14 -0.66; N 0.25 2.38 -0.22; W -2.37 -0.93 0.30; W 0.06 2.06 -2.10; W -1.11 -1.70 -2.21; W 0.61 -2.83 1.08; N 3.04 -0.40 0.51; N -1.61 -2.70 1.09; W -0.49 0.94 3.18; N -3.28 1.04 0.06; W 0.42 2.98 1.68; W -2.53 0.69 -2.32; W -1.24 -1.72 2.87"}, "moving_most_across_the_top": "the guest", "at_the_end": {"neighbours": {"N": {"count": 3, "shortest_Å": 1.68, "mean_Å": 1.7}, "W": {"count": 2, "shortest_Å": 2.48, "mean_Å": 2.67}}, "charge_e": null, "moment_μB": 0.0}, "jump_Å": 2.8, "neighbours_left_behind": 6, "other_atoms_that_moved_over_1_Å": [], "band": [[0.0, 0.0], [0.7, 0.71], [1.2, -0.21], [1.2, 0.31], [1.2, 0.1], [2.3, 0.11], [2.5, 0.53], [2.8, 0.48]], "band's_warnings": ["neb_end_point"], "other_bands'_tops_eV": ["0.71", "0.84", "0.84", "1.07", "1.17 (unfinished)"], "moved_with_spin": false, "rise_in_the_cell's_pressure_from_start_to_top_GPa": 0.05}}, {"cell": 3, "solution_energy_eV": {"r²SCAN": -0.59, "PBEsol": -0.66, "RPBE": -0.44}, "barrier_eV": {"r²SCAN": 1.0, "PBEsol": 0.95, "RPBE": 1.05}, "top_over_the_element_eV": {"r²SCAN": 0.42, "PBEsol": 0.28, "RPBE": 0.61}, "end_over_start_eV": {"r²SCAN": 0.93, "PBEsol": 0.85, "RPBE": 0.91}, "log10_of_the_hop's_rate_per_s": {"100 °C": {"r²SCAN": -0.7, "PBEsol": 0.1, "RPBE": -1.3, "spread": 1.4}, "400 °C": {"r²SCAN": 5.6, "PBEsol": 6.1, "RPBE": 5.3, "spread": 0.8}}, "in_r²SCAN": {"start's_distance_from_the_void_Å": 3.5, "at_the_start": {"neighbours": {"N": {"count": 2, "shortest_Å": 1.7, "mean_Å": 1.73}, "Si": {"count": 1, "shortest_Å": 2.34, "mean_Å": 2.34}, "W": {"count": 5, "shortest_Å": 2.49, "mean_Å": 2.56}}, "charge_e": null, "moment_μB": 0.0, "atoms_near": "N -0.14 -1.51 -0.77; N 0.29 -0.02 1.74; Si -1.25 0.86 1.78; W -1.84 1.57 -0.57; W -2.22 -0.99 -0.62; W -0.42 -0.04 -2.50; W -0.50 -2.21 1.17; N 2.16 1.54 0.42; W 1.19 2.17 -1.11; Si 1.78 0.86 1.92; N 1.50 0.72 -2.53; N 1.54 -2.59 1.23; Si 0.73 -2.63 -1.79; N -0.33 3.22 -0.56; N -1.00 2.47 2.38"}, "host_atoms_displaced_over_1_Å_at_the_start": {}, "rise_in_the_cell's_pressure_on_insertion_GPa": 0.3, "estimated_change_at_a_relaxed_volume_eV": {"solution_energy": 0.0, "barrier": 0.0}, "at_the_top": {"neighbours": {"N": {"count": 2, "shortest_Å": 1.57, "mean_Å": 1.59}, "W": {"count": 2, "shortest_Å": 2.56, "mean_Å": 2.68}}, "charge_e": null, "moment_μB": 0.0, "atoms_near": "N -0.16 0.86 1.31; N -0.84 0.01 -1.38; N 0.96 2.24 -0.59; W -1.40 2.08 -0.51; Si 0.25 -0.53 -2.64; W 1.65 1.85 1.31; Si -0.54 0.30 2.87; N 0.08 -2.93 -0.34; N 1.61 0.51 -2.60; N 1.96 -2.02 1.31; W 2.82 1.14 -0.92; W -2.86 -0.79 -1.52; N -2.54 -2.16 0.23; Si 0.64 -3.14 1.24; N 3.26 0.70 1.10; N 0.49 -0.97 3.39; N 1.21 -1.96 -2.75"}, "moving_most_across_the_top": "the guest", "at_the_end": {"neighbours": {"N": {"count": 3, "shortest_Å": 1.6, "mean_Å": 1.71}, "W": {"count": 3, "shortest_Å": 2.4, "mean_Å": 2.57}}, "charge_e": null, "moment_μB": 0.0}, "jump_Å": 2.97, "neighbours_left_behind": 7, "other_atoms_that_moved_over_1_Å": [], "band": [[0.0, 0.0], [0.2, 0.11], [0.9, 0.59], [1.5, 0.4], [1.9, 0.72], [2.6], [3.0, 0.8]], "other_bands'_tops_eV": ["0.98", "1.04", "1.21 (unfinished)", "1.44 (unfinished)", "1.65 (unfinished)"], "moved_with_spin": false, "rise_in_the_cell's_pressure_from_start_to_top_GPa": -0.29}}], "run_times": ["a search for paths on the learned potential PET-MAD-S 1.6 (113 atoms): 3,335 s on 16 vCPUs (AMD EPYC).", "r²SCAN relaxations and elastic bands in our DFT code, for a guest in a void, 17 runs (113 atoms): 40 to 175 s each on one H100.", "searches for saddles and their ends with a learned potential, and not DFT, 7 runs (113 atoms): 44 to 143 s each on one shared H100.", "a search for paths on the learned potential PET-MAD-S 1.6, 4 runs (113 atoms): 1,436 to 3,030 s each on 4 vCPUs (AMD EPYC).", "searches for lower electronic states, and single points in r²SCAN, PBEsol and RPBE, in our DFT code, 9 runs (112 to 113 atoms): 31 to 105 s each on one H100.", "r²SCAN relaxation of an element's crystal in our DFT code (2 atoms): 7 s on 8 vCPUs (AMD EPYC).", "PBEsol relaxation of an element's crystal in our DFT code (2 atoms): 6 s on 8 vCPUs (AMD EPYC).", "RPBE relaxation of an element's crystal in our DFT code (2 atoms): 6 s on 8 vCPUs (AMD EPYC).", "searches for lower electronic states, and single points in r²SCAN, PBEsol and RPBE, in our DFT code, 2 runs (112 atoms): 36 to 47 s each on one H200."]}